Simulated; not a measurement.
{"formula": "Bi2SiO5", "space_group": "Cmc2_1", "property": "second-order optical susceptibility", "method": {"name": "r²SCAN perturbation theory to third order, for the electrons at low frequency with the ions held", "program": "The DFT code, with our own scripts for the figures over directions", "known_error": "In our tests on 17 crystals with gaps over 1.5 eV in r²SCAN, a main entry was typically 15% from the one measured with infrared light and at worst 3 times it, in NaNO₂, and small entries were far rougher."}, "notes": ["The response has local fields but no excitons, and keeps r²SCAN's own gap, which is about 3.3 eV on its k-mesh, though a mesh can miss the band edges.", "d is half of χ⁽²⁾, in Voigt's notation with x, y and z along a, b and c. Symmetry, and Kleinman's at low frequency, gives the entries that aren't listed, and all change sign in the inverted crystal.", "A powder's d is Kurtz and Perry's root mean square over orientations, which ignores phase matching. The largest d is a size, without its sign.", "Where a cation has a lone pair, as Pb, Bi and Sn can, r²SCAN can greatly overstate the polar distortion, as it did in PbTiO₃ and Sn₂P₂S₆.", "The tests that give the known error had no compound of Bi.", "The values leave out spin–orbit coupling.", "The remaining notes are on the crystal's structure and ground state.", "With spin–orbit coupling a gap in r²SCAN is usually too narrow, so it needn't be nearer the real one than the gap without."], "values": {"powder_d_pm_per_V": 1.9, "largest_d_with_pump_and_harmonic_polarised_alike_pm_per_V": 3.35, "light_polarised_for_that_d": "at θ = 50° from z and φ = 90° from x", "d_pm_per_V": {"d32": -2.62, "d33": -1.43, "d31": 0.29}, "refractive_indices_for_light_polarised": {"along a": 2.043, "along b": 2.171, "along c": 2.184}, "miller_ratio_pm_per_V": 0.042}, "structure": {"cell": {"a": 15.232, "b": 5.491, "c": 5.341}, "sites": [["Bi", "8b", 0.1654, 0.2186, 0], ["Si", "4a", 0, 0.3224, 0.4383], ["O", "4a", 0, 0.4777, 0.7037], ["O", "8b", 0.0909, 0.1742, 0.418], ["O", "8b", 0.2512, 0.4865, 0.2249]], "relaxed_in": "r²SCAN", "starting_structure": "a calculated one from the Materials Project"}, "ground_state": {"method": "r²SCAN", "program": "dft", "energy_above_hull_meV_per_atom": 11, "magnetic_order": "none"}, "notes_on_the_results": {"notes": ["Miller's ratio is the powder's d over the cube of the mean linear susceptibility. The run bounds its own numerical error at 0.07 pm/V in an entry of d.", "The remaining notes are on the crystal's structure and ground state.", "Without spin–orbit coupling, a wide gap in r²SCAN of an oxide of Bi is typically within about 10% of the measured edge of absorption."]}, "run_times": {"this_property": ["r²SCAN DFPT Raman tensors and χ⁽²⁾ with their ground state (16 atoms, 3×3×3 k-mesh, 6×6×6 k-mesh for the field's response in a reduced basis): 11 min on 16 vCPUs (AMD EPYC)."]}}